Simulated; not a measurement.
{"formula": "SrAsSe2F", "space_group": "P4/nmm", "property": "band gap", "method": {"name": "HSE06, without phonons or spin–orbit coupling, but for the values that name the coupling", "program": "dft", "known_error": "In our tests on 27 semiconductors to which it gave under 1 eV, HSE06 missed the measured gap by 0.2 eV on average."}, "notes": ["HSE06's band edges were sought on its k-mesh, at points where the ground state's bands lie at or near their edges, and where its own levels pointed to a narrower gap. So a place that symmetry doesn't fix is usually taken from those bands, and is only rough.", "In our tests on 16 gaps under 4 eV, HSE06 with the coupling was 0.2 eV narrower than measured on average, and it can be 1 eV narrower in an ionic crystal.", "Coordinates of k are in the reciprocal axes of the conventional cell."], "values": {"band_gap_eV": 0.51, "gap_type": "direct", "valence_top_at": "near k = (0.48, 0, 0.01)", "conduction_bottom_at": "near k = (0.48, 0, 0.01)", "least_direct_gap_eV": 0.51, "band_gap_with_spin_orbit_eV": 0.42}, "structure": {"origin_choice": 2, "cell": {"a": 3.935, "c": 14.116}, "sites": [["Sr", "2c", 0.25, 0.25, 0.1041], ["As", "2c", 0.25, 0.25, 0.6311], ["Se", "2c", 0.25, 0.25, 0.3962], ["Se", "2c", 0.25, 0.25, 0.7973], ["F", "2a", 0.75, 0.25, 0]], "relaxed_in": "r²SCAN+rVV10", "starting_structure": "a calculated one from the Alexandria database"}, "ground_state": {"method": "r²SCAN+rVV10", "program": "dft", "energy_above_hull_meV_per_atom": 58, "band_gap_eV": 0.35, "magnetic_order": "none"}, "notes_on_the_results": {"notes": ["The gap with spin–orbit coupling is HSE06's, less the 0.09 eV that the coupling takes from the gap in r²SCAN on this structure."]}, "run_times": {"this_property": ["HSE06 single point with band energies (10 atoms, 98 k-points, bands at 7 k-points): 35 s on 16 vCPUs (AMD EPYC).", "r²SCAN single point, 2 runs (10 atoms): 8 s (50 k-points) and 14 s (196 k-points) on 4 vCPUs (AMD EPYC).", "r²SCAN single point with band energies, 6 runs (10 atoms, 128 k-points): from 12 s (bands at 16 k-points) to 21 s (bands at 72 k-points) on 4 vCPUs (AMD EPYC), summing to 89 s.", "r²SCAN+SOC single point with band energies (10 atoms, 64 k-points, with a search for the band edges over many further k-points): 30 s on 16 vCPUs (AMD EPYC).", "Together these used 25 vCPU-minutes.", "Of these, the runs added for a study of the band edges with spin–orbit coupling (methods run: r²SCAN, r²SCAN+SOC) used 15 vCPU-minutes.", "A calculation may also rest on runs that weren't added for it."]}}